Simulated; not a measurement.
{"formula": "CsRb3Hg2Pb2", "space_group": "Pm", "property": "effective masses", "method": {"name": "r²SCAN without spin–orbit coupling or phonons, as the bare bands' conductivity masses, averaged over each edge's carriers at 300 K", "program": "The DFT code and BoltzTraP2 26.3.1", "known_error": "In our tests against HSE06 with spin–orbit coupling, r²SCAN's mean masses were 8% off for the electrons of 12 semiconductors and 13% off for the holes of nine, which were mostly too light."}, "notes": ["A carrier's mass is the harmonic mean over directions.", "The distance to the next band is the least at one k-point, among the states within 0.1 eV of the edge.", "Coordinates of k are in the reciprocal axes of the conventional cell.", "The remaining notes are on the crystal's structure and ground state.", "Without spin–orbit coupling, the gap in r²SCAN of a compound of Pb, Bi or Po can be far wider than the real one, as it is in PbTe and Bi₂Te₃."], "structure": {"cell": {"a": 7.101, "b": 7.13, "c": 7.357, "beta": 107.82}, "sites": [["Cs", "1a", 0, 0, 0], ["Rb", "1a", 0.3387, 0, 0.6661], ["Rb", "1b", 0.0308, 0.5, 0.3273], ["Rb", "1b", 0.6843, 0.5, 0.6567], ["Hg", "2c", 0.5206, 0.2505, 0.1592], ["Pb", "1a", 0.7642, 0, 0.4364], ["Pb", "1b", 0.2582, 0.5, 0.8953]], "relaxed_in": "r²SCAN", "starting_structure": "a calculated one from the Open Quantum Materials Database"}, "values": {"electron_mass_mₑ": 0.6, "electron_masses_by_direction_mₑ": {"at 8° from [10−1]": 0.39, "at 10° from [101]": 0.81, "along b": 0.82}, "electron_density_of_states_mass_mₑ": 0.6, "effective_density_of_conduction_states_at_300_K_per_cm3": 1.2e+19, "conduction_bottom_at": "Γ", "distance_to_the_next_conduction_band_eV": 0.28, "hole_mass_mₑ": 1.3, "hole_masses_by_direction_mₑ": {"at 10° from [10−1]": 0.73, "along b": 1.6, "at 12° from [101]": 3.2}, "hole_density_of_states_mass_mₑ": 2.1, "effective_density_of_valence_states_at_300_K_per_cm3": 7.8e+19, "valence_top_at": "zone-boundary point k = (0.5, 0, −0.5)", "distance_to_the_next_valence_band_eV": 0.33}, "ground_state": {"method": "r²SCAN", "program": "dft", "energy_above_hull_meV_per_atom": 10, "magnetic_order": "none"}, "run_times": {"this_property": ["r²SCAN single point with band energies (8 atoms, 72 k-points, bands at 50 k-points): 37 s on 4 vCPUs (Intel Xeon).", "r²SCAN single point with band energies, 5 runs (8 atoms, 72 k-points): from 16 s (bands at 58 k-points) to 47 s (bands at 320 k-points) on 16 vCPUs (Intel Xeon), summing to 2.5 min.", "BoltzTraP2, band interpolation and Boltzmann transport (8 atoms, 6 bands, 628 irreducible k-points): 20 s on 4 vCPUs (AMD EPYC).", "Together these used 44 vCPU-minutes."]}}